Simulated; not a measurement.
{"property": "binding energies and charge levels of a defect pair", "host": "wurtzite AlN", "formula": "AlN", "space_group": "P6_3mc", "defect": "Ca on a site of Al next to Y on a site of Al", "symbol": "Ca_Al–Y_Al", "method": "The defects' values and the gaps are calculated by DFT, and not measured. The main ones are the hybrid HSE06's, with PBE0's and r²SCAN's beside them where those were obtained. The program is the DFT code, a plane-wave PAW code, at 420 eV, with one mean-value k-point in each supercell. In every functional the cell is held at r²SCAN's lattice, and the host's sites and the distances between them are r²SCAN's. At each charge r²SCAN relaxed many starts in the small cell (sites, bonds made or broken, spins and random moves), and the best of those in the main cell. HSE06 then relaxed the best few at the charges that might be stable, with further starts where a carrier might settle on one atom. PBE0, whose gap is wider, relaxed HSE06's lowest states again. Charged cells have Kumagai and Oba's correction (Phys. Rev. B 89, 195205), by our own code, with the static permittivity. Band edges are the perfect crystal's in the same functional, a hybrid's from a coarse mesh plus r²SCAN's change to a fine one, and they aren't shifted to the measured gap. As a check of the size, r²SCAN's lowest structures were relaxed again in the large cell. There is no spin–orbit coupling, dispersion term or vibrational energy. Each run's spin is collinear and fixed. Open shells with no net spin were tried only on dangling bonds in a covalent crystal, or where some moments had turned over by themselves. Holes on separate anions were mostly tried only with parallel spins, so their net spin is undecided.", "known_error": "Against 60 measured levels of pairs, most of them in Si and none a deep one in an oxide, this method's HSE06 missed by 0.09 eV on average and by at most 0.42, so close levels or spins may be in the wrong order, and 14 of the 60 came out metastable or at or beyond a band's edge. Against 18 measured binding energies HSE06 missed by 0.21 eV on average and by at most 0.74, nearly always binding too strongly. Other functionals' values weren't checked against measurements. Levels in wide-gap oxides and nitrides are probably less sure, since they move with the share of exact exchange. The large cell moved about 95% of r²SCAN's levels and bindings by 0.09 eV or less, though it tends to move a layered host's further. Searching 61 defects again, with three times the random moves, found a lower state in HSE06 for 5 of them, by 0.2 to 0.5 eV, and at 7 of 183 stable charges.", "definitions": "The two parts are nearest neighbours of their kinds of site, and an interstitial lies beside its partner or on an atom beside it. A binding energy is the separate parts' energy less the pair's, so it's positive where they attract. At a fixed charge the parts share it in the cheapest way that their counted states allow, which may leave a hole (h⁺) or an electron (e⁻) to the crystal. At a given Fermi level each has its own stable charge, and electrons come and go at that level. A neutral defect is the lowest of its neutral state and its charged ones with their carriers given to the crystal, at the band's edge or self-trapped. Each charge has the lowest sites, shape and spin that were found for it, so a level may join states on unlike sites. Levels are thermodynamic. Stable charges, structures and unlabelled values are HSE06's. A level at or just beyond an edge is of a localised state, and may lie inside the real gap, above all where HSE06's is too narrow. Another functional's values are for the same charges, from its own valence band, and may lie outside its own gap. They're left out where no such state was obtained in it, or its lowest isn't counted. A state isn't counted if a carrier has over 30% of its weight spread on the far half of the atoms, so shallow, hydrogen-like levels are missing, and such a donor or acceptor shows as charged across the gap. Nor is one in which the host breaks down at an extreme charge, by joining its anions with more holes than the parts bring or by further atoms leaving their sites, though most that have a milder charge's shape do count, as do most pairs with v_O at +2. Such states weren't searched in full. A state's energy is its cell's less the perfect cell's, with its electrons exchanged at the valence band's top and no reservoir for its atoms. Its nearest atoms are in Å from its middle. An atom's moment is the spin in its share of the cell, which can be a neighbour's dangling bond's. A small v is a vacancy.", "notes_with_values_in_HSE06_unless_they_name_another_method": [], "band_gap_eV": {"HSE06": 5.6, "PBE0": 6.32, "r2SCAN": 4.88}, "binding_energies": {"at_fixed_charge": [{"reaction": "Ca_Al(+1) + Y_Al(0) → Ca_Al–Y_Al(+1)", "binding_eV": {"HSE06": 0.03, "PBE0": 0.03, "r2SCAN": 0.02, "r2SCAN_in_the_large_cell": 0.04}}, {"reaction": "Ca_Al(0) + Y_Al(0) → Ca_Al–Y_Al(0)", "binding_eV": {"HSE06": -0.05, "PBE0": -0.05, "r2SCAN": -0.05, "r2SCAN_in_the_large_cell": -0.01}}, {"reaction": "Ca_Al(-1) + Y_Al(0) → Ca_Al–Y_Al(-1)", "binding_eV": {"HSE06": -0.1, "PBE0": -0.1, "r2SCAN": -0.1, "r2SCAN_in_the_large_cell": -0.06}}], "by_fermi_level_in_HSE06": [{"fermi_level": "the valence band's top", "reaction": "Ca_Al(+1) + Y_Al(+1) + e⁻ → Ca_Al–Y_Al(+1)", "binding_eV": {"HSE06": -0.08}}, {"fermi_level": "mid-gap", "reaction": "Ca_Al(-1) + Y_Al(0) → Ca_Al–Y_Al(-1)", "binding_eV": {"HSE06": -0.1}}, {"fermi_level": "the conduction band's bottom", "reaction": "Ca_Al(-1) + Y_Al(0) → Ca_Al–Y_Al(-1)", "binding_eV": {"HSE06": -0.1}}], "between_neutral_defects_in_HSE06": {"binding_eV": {"HSE06": -0.05}, "with_their_carriers_in_the_crystal": []}, "further_apart_in_r2SCAN": {"charge": -1, "about": "Some pairings beyond nearest neighbours, on the nearest pair's kinds of site, each relaxed once at its spin, with no search. A negative energy means that it's bound more strongly.", "pairings": [{"sites_apart_Å": 4.37, "energy_above_the_nearest_pair_eV": {"r2SCAN": -0.16}}, {"sites_apart_Å": 4.37, "energy_above_the_nearest_pair_eV": {"r2SCAN": -0.14}}, {"sites_apart_Å": 4.37, "energy_above_the_nearest_pair_eV": {"r2SCAN": -0.13}}]}}, "stable_charges_in_HSE06": [1, 0, -1], "charge_transition_levels": [{"transition": "(+1/0)", "above_valence_band_eV": {"HSE06": 0.54, "PBE0": 0.92, "r2SCAN": 0.1, "r2SCAN_in_the_large_cell": 0.11}, "below_conduction_band_in_HSE06_eV": 5.06}, {"transition": "(0/-1)", "above_valence_band_eV": {"HSE06": 1.08, "PBE0": 1.45, "r2SCAN": 0.65, "r2SCAN_in_the_large_cell": 0.62}, "below_conduction_band_in_HSE06_eV": 4.52}], "parts_alone": {"Ca_Al": {"stable_charges_in_HSE06": [1, 0, -1], "charge_transition_levels": [{"transition": "(+1/0)", "above_valence_band_eV": {"HSE06": 0.46, "PBE0": 0.83, "r2SCAN": 0.04, "r2SCAN_in_the_large_cell": 0.06}, "below_conduction_band_in_HSE06_eV": 5.14}, {"transition": "(0/-1)", "above_valence_band_eV": {"HSE06": 1.03, "PBE0": 1.4, "r2SCAN": 0.59, "r2SCAN_in_the_large_cell": 0.57}, "below_conduction_band_in_HSE06_eV": 4.57}]}, "Y_Al": {"stable_charges_in_HSE06": [1, 0], "charge_transition_levels": [{"transition": "(+1/0)", "above_valence_band_eV": {"HSE06": 0.12, "PBE0": 0.48, "r2SCAN": -0.23, "r2SCAN_in_the_large_cell": -0.25}, "below_conduction_band_in_HSE06_eV": 5.48}], "levels_at_or_just_beyond_an_edge_in_HSE06": [{"transition": "(0/-1)", "above_valence_band_eV": {"HSE06": 5.86, "PBE0": 6.24, "r2SCAN": 5.24, "r2SCAN_in_the_large_cell": 5.26}, "below_conduction_band_in_HSE06_eV": -0.26, "below_conduction_band_in_PBE0_eV": 0.08}]}}, "states": [{"method": "HSE06", "charge": 4, "stable_for_fermi_levels_eV": null, "net_spin_μB": 1, "structure": "One Y lies 0.34 Å from a 4-fold site of Al, with 5 N at 2.10 to 2.62 Å. One Ca lies on a 4-fold site of Al, with 5 N at 2.21 to 2.88 Å. Those two atoms are 3.34 Å apart. Its largest moments, in μB, are 0.73 on N, -0.73 on N, 0.72 on N, 0.69 on N, -0.67 on N and 0.11 on Ca. With opposed moments it may be a broken-symmetry stand-in, in which case the true spin state and the gaps to other spins may differ.", "energy_eV": {"HSE06": -4585.468}, "of_which_Kumagai_Oba_correction_eV": 3.77}, {"method": "HSE06", "charge": 3, "stable_for_fermi_levels_eV": null, "net_spin_μB": 4, "structure": "One Ca lies on a 4-fold site of Al, with 4 N at 2.16 to 2.28 Å. One Y lies on a 4-fold site of Al, with 5 N at 2.12 to 2.79 Å. Those two atoms are 3.34 Å apart. Its largest moments, in μB, are 0.74 on N, 0.73 on N, 0.70 on N, 0.69 on N and 0.16 on Ca.", "energy_eV": {"HSE06": -4586.564}, "of_which_Kumagai_Oba_correction_eV": 2.203}, {"method": "HSE06", "charge": 2, "stable_for_fermi_levels_eV": null, "net_spin_μB": 3, "structure": "One Y lies on a 4-fold site of Al, with 5 N at 2.14 to 2.87 Å. One Ca lies 0.40 Å from a 4-fold site of Al, with 5 N at 2.18 to 2.58 Å. Those two atoms are 3.26 Å apart. Its largest moments, in μB, are 0.75 on N, 0.74 on N, 0.72 on N and 0.11 on Ca.", "energy_eV": {"HSE06": -4587.086}, "of_which_Kumagai_Oba_correction_eV": 1.216}, {"method": "HSE06", "charge": 1, "stable_for_fermi_levels_eV": [0.0, 0.54], "net_spin_μB": 2, "structure": "One Y lies on a 4-fold site of Al, with 5 N at 2.13 to 2.96 Å. One Ca lies 0.30 Å from a 4-fold site of Al, with 5 N at 2.19 to 2.69 Å. Those two atoms are 3.28 Å apart. Its largest moments, in μB, are 0.75 on N, 0.74 on N and 0.10 on Ca.", "energy_eV": {"HSE06": -4587.1}, "of_which_Kumagai_Oba_correction_eV": 0.38, "nearest_atoms": ["Y 0.83 0.49 1.33", "Ca -0.83 -0.49 -1.33", "N -0.97 -0.56 0.87", "N 2.63 -0.56 0.74", "N 0.83 2.57 0.74", "N 1.04 0.61 -1.62", "N 0.83 0.48 3.53", "N -2.64 0.69 -1.79", "N -0.72 -2.65 -1.79"], "next_state_found": {"method": "HSE06", "higher_by_eV": {"HSE06": 0.08}, "net_spin_μB": 2, "structure": "One Y lies on a 4-fold site of Al, with 5 N at 2.14 to 2.88 Å. One Ca lies 0.34 Å from a 4-fold site of Al, with 5 N at 2.14 to 2.64 Å. Those two atoms are 3.22 Å apart. Its largest moments, in μB, are 0.74 on N and 0.73 on N."}}, {"method": "HSE06", "charge": 0, "stable_for_fermi_levels_eV": [0.54, 1.08], "net_spin_μB": 1, "structure": "One Ca lies on a 4-fold site of Al, with 5 N at 2.16 to 2.75 Å. One Y lies on a 4-fold site of Al, with 5 N at 2.12 to 2.97 Å. Those two atoms are 3.25 Å apart. Its largest moments, in μB, are 0.74 on N.", "energy_eV": {"HSE06": -4586.556}, "of_which_Kumagai_Oba_correction_eV": 0, "nearest_atoms": ["Ca -0.03 -0.97 -1.30", "Y 0.03 0.97 1.30", "N 0.02 -1.12 0.91", "N 1.85 -1.91 -1.78", "N 1.84 1.99 0.71", "N -1.77 1.99 0.71", "N -1.92 -1.98 -1.83", "N 0.03 0.94 3.51", "N 0.03 1.21 -1.66"], "next_state_found": {"method": "HSE06", "higher_by_eV": {"HSE06": 0.1}, "net_spin_μB": 1, "structure": "One Ca lies on a 4-fold site of Al, with 4 N at 2.18 to 2.23 Å. One Y lies on a 4-fold site of Al, with 5 N at 2.13 to 2.73 Å. Those two atoms are 3.20 Å apart. Its largest moments, in μB, are 0.74 on N."}}, {"method": "HSE06", "charge": -1, "stable_for_fermi_levels_eV": [1.08, 5.6], "net_spin_μB": 0, "structure": "One Ca lies on a 4-fold site of Al, with 5 N at 2.17 to 2.83 Å. One Y lies on a 4-fold site of Al, with 5 N at 2.11 to 3.02 Å. Those two atoms are 3.20 Å apart.", "energy_eV": {"HSE06": -4585.473}, "of_which_Kumagai_Oba_correction_eV": -0.01, "nearest_atoms": ["Ca 0.00 -0.95 -1.28", "Y 0.00 0.95 1.28", "N 0.00 -1.13 0.94", "N -1.81 1.96 0.66", "N 1.81 1.95 0.66", "N -1.84 -1.96 -1.84", "N 1.84 -1.97 -1.84", "N 0.00 0.91 3.48", "N 0.00 1.22 -1.72"], "next_state_found": {"method": "HSE06", "higher_by_eV": {"HSE06": 0.14}, "net_spin_μB": 0, "structure": "One Ca lies on a 4-fold site of Al, with 4 N at 2.16 to 2.24 Å. One Y lies on a 4-fold site of Al, with 5 N at 2.09 to 3.00 Å. Those two atoms are 3.22 Å apart."}}, {"method": "HSE06", "charge": -2, "stable_for_fermi_levels_eV": null, "net_spin_μB": 1, "structure": "One Ca lies on a 4-fold site of Al, with 4 N at 2.19 to 2.25 Å. One Y lies on a 4-fold site of Al, with 5 N at 2.16 to 2.90 Å. Those two atoms are 3.11 Å apart. Its largest moments, in μB, are 0.23 on Y.", "energy_eV": {"HSE06": -4579.26}, "of_which_Kumagai_Oba_correction_eV": 0.371}], "search": {"charges_tried": [-3, -2, -1, 0, 1, 2, 3, 4, 5], "r2SCAN_relaxations_in_the_small_cell": 468, "r2SCAN_relaxations_in_the_main_cell": 70, "HSE06_relaxations": 34}, "host_crystal": {"lattice": "relaxed in r²SCAN", "primitive_cell_Å": ["3.1066 0.0000 0.0000", "-1.5533 2.6904 0.0000", "0.0000 0.0000 4.9785"], "atoms_Å": ["Al 0.0000 1.7936 0.0010", "Al 1.5533 0.8968 2.4902", "N 0.0000 1.7936 1.9008", "N 1.5533 0.8968 4.3900"], "static_permittivity_in_r2SCAN_xx_yy_zz": [7.7, 7.7, 9.1], "supercells": {"small": {"atoms": 72, "nearest_image_Å": 9.6}, "main": {"atoms": 160, "nearest_image_Å": 12.4, "matrix": [[-4, 0, 0], [1, -2, 2], [2, 5, 0]], "k_point": [0.188, 0.145, 0.25]}, "large": {"atoms": 320, "nearest_image_Å": 15.9}}}, "run_times": ["search of many r²SCAN relaxations, four at a time, in the small cell, 12 runs (72 atoms): 343 to 1,143 s each on 16 vCPUs (AMD EPYC).", "r²SCAN relaxation, in the main cell, 74 runs: 26 to 249 s each on 8 vCPUs (AMD EPYC, Intel Xeon).", "HSE06 band edges, in the primitive cell (4 atoms): 8 s on 32 vCPUs (AMD EPYC).", "r²SCAN band edges, in the primitive cell, 2 runs (4 atoms): 6 to 10 s each on 32 vCPUs (AMD EPYC).", "HSE06 relaxation, in the main cell, 35 runs: 5 to 17 s each on one H100.", "r²SCAN relaxation, in the large cell: 29 s on 32 vCPUs (AMD EPYC).", "r²SCAN relaxation, in the large cell, 4 runs: 5 to 7 s each on one H100.", "PBE0 relaxation, in the main cell, 5 runs: 4 to 7 s each on one H100.", "PBE0 band edges, in the primitive cell (4 atoms): 9 s on 32 vCPUs (AMD EPYC)."]}